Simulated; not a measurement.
{"material": "amorphous Sr₀.₇Ga₀.₃O₁.₁₅ on GaN", "family": "amorphous insulators on GaN and silicon carbide", "design": {"channel": "GaN", "host": "Sr", "guest": "Ga", "share": 0.3, "nitrogen": 0}, "what": "one cell of amorphous Sr₀.₇Ga₀.₃O₁.₁₅", "formula": "Ga14Sr33O54", "method": "Quenched from the melt with the learned potential PET-MAD, which also gave the vibrations, and relaxed with its cell in r²SCAN (our DFT code). The gap with vibrations is from one snapshot, so its difference from the gap at rest is noisy. A gap is at Γ. It passes over one filled level for every 20 anions, and up to as many empty ones that are spread over fewer than ten atoms. Our DFT code is version 0.2.0, and VASP is version 6.6.1, in our patched build r10. PET-MAD gives forces in two ways, as the gradient of its energy and by a quicker direct prediction, which needn't agree with it. This cell was quenched with the gradient, and the glasses in the method's own check against measurements with the direct forces. The optical permittivity is from r²SCAN in VASP.", "check_against_measurements": {"summary": "Barriers for holes were compared with 18 photoemission values from three groups, mostly of simple oxides on GaN. A change of insulator within one group's values was 0.63 eV off, against 1.03 eV for predicting no change, but among the metal oxides alone it was hardly better than predicting no change. Barriers for electrons failed the same check (1.6 eV off, no better than no change), and oxynitrides, the interface's own dipole and the other properties are unchecked.", "properties": {"barrier for holes": {"bar": "missed, with an error in a change of 0.63 eV, where 0.5 was allowed and predicting no change gives 1.03", "least_change_taken_as_resolved": "0.65 eV"}}, "failed": {"barrier for electrons": "an error in a change of 1.63 eV, against a bar of 0.50 and 1.60 for predicting no change"}}, "known_limit": "Against 12 measured cases on GaN and SiC, ten of this method's conduction edges were within about 0.8 eV, as often high as low. MgO's was about 3 eV too low, and that of an oxide of Al and Ti 1.5 eV too high. So a change in the barrier for electrons between insulators was no better than predicting none.", "caveats": ["By our own rule, a cell is partly crystallised if its cations' strongest Bragg peak is over half a perfect crystal's. Glassy ones have 0.15 to 0.4 of it, and some lie between.", "The hybrid's gaps of these glasses can miss those of real films by about 2 eV either way. Silica's is 9.9 eV against a measured 8.9 (Afanas'ev and Stesmans, 2000), and MgO's barriers on GaN are 2.3 eV for holes and 0.1 for electrons, against a measured 1.2 and 2.8 (Supardan and colleagues, 2019)."], "quench_ps": 13.8, "partly_crystallised": false, "density_g_cm3": 4.476, "optical_permittivity_zz": 3.18, "gap_ev": {"r2scan": 2.801, "hse06": 3.793, "dielectric_dependent_pbe0": 5.085, "dielectric_dependent_pbe0_with_vibrations": 4.81}, "cations": {"Ga": {"anions_around": 4.0, "median_bond_angstrom": 1.853}, "Sr": {"anions_around": 5.788, "median_bond_angstrom": 2.555}}, "largest_force_left_ev_angstrom": 0.018, "structure_from_learned_potential": {"lattice_angstrom": [[12.087, 0.0, 0.0], [0.0, 12.087, 0.0], [0.0, 0.0, 12.087]], "sites_fractional": [["Ga", 0.839, 0.6473, 0.9199], ["Sr", 0.5477, 0.0117, 0.1443], ["Sr", 0.7818, 0.4745, 0.4801], ["O", 0.5383, 0.8341, 0.0411], ["Sr", 0.6152, 0.7085, 0.1606], ["O", 0.5594, 0.9157, 0.3152], ["O", 0.177, 0.0043, 0.4239], ["Sr", 0.9829, 0.6179, 0.6934], ["O", 0.7509, 0.0172, 0.4492], ["Sr", 0.515, 0.685, 0.5494], ["O", 0.9901, 0.6436, 0.9234], ["Ga", 0.1474, 0.7034, 0.1803], ["Sr", 0.306, 0.1409, 0.562], ["O", 0.8654, 0.5993, 0.3311], ["O", 0.4156, 0.0334, 0.9645], ["Sr", 0.7528, 0.1856, 0.0656], ["O", 0.7559, 0.0272, 0.1997], ["Sr", 0.407, 0.6175, 0.8985], ["Ga", 0.1902, 0.3635, 0.8002], ["Ga", 0.3232, 0.0935, 0.0731], ["Sr", 0.3442, 0.8463, 0.0215], ["Sr", 0.6848, 0.5655, 0.7245], ["O", 0.6772, 0.316, 0.4077], ["O", 0.0333, 0.1346, 0.2528], ["O", 0.8624, 0.1759, 0.8919], ["O", 0.232, 0.7667, 0.292], ["O", 0.053, 0.0324, 0.8284], ["Sr", 0.15, 0.9621, 0.2246], ["Ga", 0.2914, 0.3361, 0.0056], ["O", 0.7189, 0.6753, 0.5082], ["Sr", 0.0327, 0.985, 0.6149], ["Sr", 0.857, 0.5058, 0.1329], ["Ga", 0.2437, 0.8253, 0.6927], ["O", 0.3248, 0.7709, 0.5705], ["Sr", 0.3572, 0.5529, 0.2024], ["O", 0.9786, 0.3617, 0.0564], ["Ga", 0.9027, 0.0312, 0.8428], ["Ga", 0.7112, 0.9405, 0.3243], ["O", 0.7767, 0.5048, 0.9241], ["Sr", 0.5759, 0.114, 0.4346], ["O", 0.4273, 0.17, 0.7628], ["O", 0.2458, 0.662, 0.0673], ["Ga", 0.536, 0.3831, 0.4557], ["O", 0.4515, 0.0108, 0.5297], ["O", 0.0971, 0.7855, 0.6872], ["O", 0.4499, 0.2685, 0.4961], ["O", 0.8421, 0.0125, 0.7057], ["Sr", 0.0697, 0.3564, 0.5494], ["Sr", 0.7169, 0.1603, 0.7486], ["Sr", 0.0854, 0.3374, 0.2293], ["O", 0.5589, 0.4855, 0.5607], ["O", 0.9541, 0.3892, 0.3691], ["Sr", 0.2434, 0.0895, 0.8323], ["Sr", 0.871, 0.8594, 0.131], ["Sr", 0.0664, 0.8314, 0.9059], ["O", 0.3013, 0.8031, 0.8345], ["O", 0.301, 0.4378, 0.888], ["Sr", 0.1335, 0.7468, 0.4771], ["Ga", 0.0017, 0.537, 0.3607], ["O", 0.7685, 0.8029, 0.2947], ["O", 0.5613, 0.1914, 0.24], ["O", 0.2312, 0.2978, 0.674], ["Sr", 0.5973, 0.4249, 0.9835], ["O", 0.0779, 0.5673, 0.2264], ["Sr", 0.9043, 0.3762, 0.8482], ["O", 0.0755, 0.4554, 0.7843], ["O", 0.8485, 0.447, 0.6631], ["Sr", 0.1174, 0.5166, 0.9943], ["O", 0.2517, 0.4011, 0.1359], ["Ga", 0.8287, 0.7256, 0.4122], ["Ga", 0.5114, 0.1226, 0.8799], ["O", 0.6071, 0.0178, 0.8163], ["Ga", 0.6197, 0.3282, 0.2602], ["O", 0.2433, 0.979, 0.6733], ["Sr", 0.3684, 0.2541, 0.276], ["O", 0.7764, 0.7034, 0.048], ["O", 0.6137, 0.2228, 0.9314], ["O", 0.5826, 0.7727, 0.7057], ["Sr", 0.434, 0.3624, 0.7008], ["O", 0.5275, 0.4931, 0.8133], ["O", 0.8109, 0.7151, 0.7852], ["Sr", 0.035, 0.1618, 0.0122], ["O", 0.7151, 0.3681, 0.1536], ["O", 0.4996, 0.4219, 0.3079], ["O", 0.1778, 0.2652, 0.9228], ["O", 0.192, 0.0305, 0.0327], ["Sr", 0.4583, 0.9328, 0.7061], ["O", 0.4958, 0.5719, 0.0751], ["O", 0.0656, 0.5602, 0.4953], ["Ga", 0.106, 0.1365, 0.3942], ["O", 0.0624, 0.8149, 0.1224], ["O", 0.8706, 0.9319, 0.951], ["Sr", 0.7629, 0.8482, 0.6204], ["O", 0.3488, 0.035, 0.2113], ["O", 0.3822, 0.233, 0.0638], ["O", 0.0039, 0.1621, 0.505], ["Sr", 0.3667, 0.9048, 0.3941], ["O", 0.2003, 0.2567, 0.3914], ["Sr", 0.8567, 0.1728, 0.3697], ["Sr", 0.6762, 0.8454, 0.8903], ["O", 0.9319, 0.7972, 0.4973]]}, "structure_after_r2scan": {"lattice_angstrom": [[12.743, -0.317, 0.14], [-0.317, 11.656, 0.553], [0.14, 0.553, 11.853]], "sites_fractional": [["Ga", 0.8168, 0.6346, 0.9225], ["Sr", 0.557, 0.0153, 0.1602], ["Sr", 0.7947, 0.4502, 0.4914], ["O", 0.5745, 0.8438, 0.068], ["Sr", 0.5989, 0.6598, 0.1471], ["O", 0.5559, 0.8971, 0.35], ["O", 0.1709, 0.9693, 0.4186], ["Sr", 0.9694, 0.635, 0.6868], ["O", 0.7294, 0.0309, 0.4763], ["Sr", 0.5076, 0.7292, 0.5108], ["O", 0.9589, 0.6113, 0.9389], ["Ga", 0.131, 0.6995, 0.1802], ["Sr", 0.2944, 0.1585, 0.5451], ["O", 0.8864, 0.6181, 0.3342], ["O", 0.4423, 0.0315, 0.9782], ["Sr", 0.7738, 0.2011, 0.0751], ["O", 0.7527, 0.0335, 0.2273], ["Sr", 0.408, 0.623, 0.8379], ["Ga", 0.1788, 0.3719, 0.7872], ["Ga", 0.3455, 0.0992, 0.064], ["Sr", 0.3835, 0.826, 0.0133], ["Sr", 0.6661, 0.5875, 0.7154], ["O", 0.6537, 0.3583, 0.401], ["O", 0.0353, 0.1123, 0.2502], ["O", 0.8789, 0.1689, 0.902], ["O", 0.2328, 0.7479, 0.2795], ["O", 0.0584, 0.0189, 0.8456], ["Sr", 0.1608, 0.9521, 0.2147], ["Ga", 0.286, 0.3454, 0.9886], ["O", 0.7984, 0.6331, 0.5669], ["Sr", 0.0414, 0.9649, 0.6337], ["Sr", 0.8714, 0.5066, 0.1454], ["Ga", 0.2518, 0.8308, 0.6969], ["O", 0.324, 0.7769, 0.5712], ["Sr", 0.327, 0.5672, 0.1813], ["O", 0.9619, 0.3414, 0.0695], ["Ga", 0.9154, 0.025, 0.8589], ["Ga", 0.697, 0.942, 0.3577], ["O", 0.7515, 0.4956, 0.891], ["Sr", 0.5754, 0.1509, 0.4499], ["O", 0.4366, 0.1727, 0.7627], ["O", 0.2037, 0.6831, 0.0463], ["Ga", 0.5221, 0.4284, 0.4291], ["O", 0.4331, 0.0399, 0.5127], ["O", 0.1151, 0.7688, 0.7137], ["O", 0.4343, 0.3041, 0.4735], ["O", 0.8567, 0.0023, 0.7234], ["Sr", 0.0351, 0.335, 0.5767], ["Sr", 0.7536, 0.1678, 0.7404], ["Sr", 0.0848, 0.3293, 0.233], ["O", 0.5368, 0.529, 0.5333], ["O", 0.9446, 0.377, 0.3717], ["Sr", 0.2437, 0.0975, 0.8266], ["Sr", 0.8518, 0.8372, 0.1681], ["Sr", 0.0548, 0.8127, 0.9343], ["O", 0.3395, 0.819, 0.8201], ["O", 0.2842, 0.4565, 0.8612], ["Sr", 0.1472, 0.7468, 0.4795], ["Ga", 0.0017, 0.5298, 0.3659], ["O", 0.7669, 0.8079, 0.3663], ["O", 0.557, 0.2077, 0.2453], ["O", 0.2212, 0.2918, 0.6739], ["Sr", 0.5814, 0.3965, 0.9689], ["O", 0.0774, 0.5486, 0.2276], ["Sr", 0.8974, 0.3784, 0.8572], ["O", 0.062, 0.4511, 0.7699], ["O", 0.8528, 0.341, 0.6554], ["Sr", 0.1105, 0.5115, 0.9795], ["O", 0.2419, 0.4009, 0.1197], ["Ga", 0.8625, 0.7203, 0.4448], ["Ga", 0.5304, 0.1202, 0.8698], ["O", 0.6128, 0.021, 0.7957], ["Ga", 0.6157, 0.3519, 0.2497], ["O", 0.2365, 0.9877, 0.6698], ["Sr", 0.3723, 0.2602, 0.2613], ["O", 0.7702, 0.677, 0.0618], ["O", 0.6343, 0.2058, 0.9371], ["O", 0.5813, 0.7746, 0.6766], ["Sr", 0.4223, 0.3675, 0.6804], ["O", 0.519, 0.4772, 0.7992], ["O", 0.7998, 0.7334, 0.7965], ["Sr", 0.0405, 0.1474, 0.0242], ["O", 0.7103, 0.3907, 0.138], ["O", 0.5041, 0.462, 0.2688], ["O", 0.1712, 0.2714, 0.9229], ["O", 0.2147, 0.0431, 0.0311], ["Sr", 0.467, 0.9459, 0.6936], ["O", 0.4492, 0.6214, 0.0356], ["O", 0.0533, 0.552, 0.503], ["Ga", 0.1093, 0.1075, 0.3886], ["O", 0.0374, 0.8102, 0.1486], ["O", 0.8755, 0.9232, 0.9805], ["Sr", 0.7641, 0.8615, 0.6232], ["O", 0.3605, 0.0469, 0.2132], ["O", 0.3908, 0.2555, 0.037], ["O", 0.0175, 0.138, 0.5025], ["Sr", 0.361, 0.9221, 0.3908], ["O", 0.2075, 0.2297, 0.3659], ["Sr", 0.873, 0.1485, 0.3751], ["Sr", 0.6973, 0.867, 0.9085], ["O", 0.96, 0.8037, 0.5203]]}, "run_times": ["r²SCAN and HSE06 on the channel's crystal in our DFT code (4 atoms): 11 s on 16 vCPUs (Intel Xeon).", "melt and quench of the insulator on the channel with PET-MAD, 10 runs (291 atoms): 673 to 2,054 s each on 16 vCPUs (AMD EPYC, Intel Xeon).", "r²SCAN relaxation of the stack in our DFT code, 10 runs (381 atoms): 412 to 1,429 s each on 16 vCPUs (AMD EPYC, Intel Xeon).", "melt, quench and vibrations of the glass with PET-MAD, on its energy's gradient, 6 runs (101 atoms): 3,035 to 3,146 s each on 4 vCPUs (AMD EPYC).", "r²SCAN relaxation of the glass in our DFT code, 6 runs (101 atoms): 178 to 667 s each on 16 vCPUs (AMD EPYC, Intel Xeon).", "levels of the glass in our DFT code, once with HSE06 and twice with dielectric-dependent PBE0, 6 runs (101 atoms): 271 to 488 s each on 16 vCPUs (AMD EPYC)."]}